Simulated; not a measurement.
{"formula": "Cs2RbRuF6", "space_group": "Fm-3m", "property": "effective masses", "method": {"name": "r²SCAN without spin–orbit coupling or phonons, as the bare bands' conductivity masses, averaged over each edge's carriers at 300 K", "program": "The DFT code and BoltzTraP2 26.3.1"}, "notes": ["The distance to the next band is the least at one k-point, among the states within 0.1 eV of the edge.", "The masses are averaged over magnetic domains.", "A density-of-states mass is that of one band with both spins which would hold as many carriers.", "The moments are held in their order, which a real crystal may have lost at 300 K. Another order, even of nearly the same energy, can halve or double a heavy mass.", "The remaining notes are on the crystal's structure and ground state.", "r²SCAN can choose the wrong magnetic order, or give one to a crystal that really has none."], "caution": "Some of these results are doubtful; see the notes after them.", "values": {"electron_mass_mₑ": 14, "electron_density_of_states_mass_mₑ": 6.7, "effective_density_of_conduction_states_at_300_K_per_cm3": 4.3e+20, "conduction_bottom_at": "X", "distance_to_the_next_conduction_band_of_its_spin_eV": 1.75, "distance_to_the_conduction_bottom_of_the_other_spin_eV": 1.61, "hole_mass_mₑ": 31, "hole_density_of_states_mass_mₑ": 23, "effective_density_of_valence_states_at_300_K_per_cm3": 2.8e+21, "valence_top_at": "X", "distance_to_the_next_valence_band_of_its_spin_eV": 0.0, "distance_to_the_valence_top_of_the_other_spin_eV": 0.38}, "structure": {"cell": {"a": 9.291}, "sites": [["Cs", "8c", 0.25, 0.25, 0.25], ["Rb", "4a", 0, 0, 0], ["Ru", "4b", 0.5, 0.5, 0.5], ["F", "24e", 0.2843, 0, 0]], "relaxed_in": "r²SCAN", "starting_structure": "a calculated one from the Materials Project"}, "ground_state": {"method": "r²SCAN", "program": "dft", "energy_above_hull_meV_per_atom": 0, "magnetic_order": "ferromagnetic", "kind_of_order_is_decided_in_this_method": false}, "notes_on_the_results": {"notes": ["The valence band comes within 0.02 eV of its top at X too.", "The gap of these bands, 0.80 eV, is well under HSE06's, 2.66, so their edges may be other states than the real ones, or have other shapes.", "The remaining notes are on the crystal's structure and ground state.", "The magnetic order is undecided, since the lowest states are too close to rank with confidence.", "A distortion to a lower symmetry strains the crystal by up to 0.9% and shifts atoms by up to 0.02 Å, which is averaged out in the structure that is given.", "Without a U, the gap in r²SCAN of a compound with moments on an open d shell can be several times too narrow.", "The ground state leaves out spin–orbit coupling, which is strong on Ru, and can change or remove the moments, and with them the order and any gap."], "on_the_method": {"known_error": "We have no test on magnets or on bands as narrow as its electrons' and holes', whose masses depend strongly on the functional, and whose real carriers often hop as small polarons."}}, "run_times": {"this_property": ["r²SCAN single point with band energies, 4 runs (10 atoms, 200 k-points, spin-polarised): from 10 s (bands at 40 k-points) to 52 s (bands at 320 k-points) on 16 vCPUs (Intel Xeon), summing to 2.1 min.", "BoltzTraP2, band interpolation and Boltzmann transport (10 atoms, 5 bands, 81 irreducible k-points): 5 s on 4 vCPUs (AMD EPYC).", "Together these used 34 vCPU-minutes."]}}